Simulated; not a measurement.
{"formula": "Zr2Rh6B", "space_group": "Fm-3m", "property": "relaxed structure and formation energy", "method": {"name": "r²SCAN", "program": "dft", "known_error": "On alloys and other crystals with few anions or none in our tests, it missed measured formation enthalpies by 0.05 eV per atom and volumes by 1.5% on average. Its competing phases and elements may have used any of our builds. Put on one zero, their energies agreed within 0.13 meV per atom in nine of ten, but about one magnetic run in fifty ended in another state."}, "notes": ["A learned potential took the relaxation's first steps, and DFT finished it. No distortion of lower symmetry was looked for, except any that an order of spins or orbitals brings, so the crystal may be unstable against one.", "The hull is built from a list of measured and predicted phases of these elements, in the same method. Most of those were relaxed by a learned potential and then loosely by DFT, which in a few left the potential's cell as it was.", "In our tests the cohesive energies of 22 transition metals missed by 0.4 eV per atom on average, and a compound carries its elements' errors in proportion.", "The states at the Fermi level are averaged over about 0.1 eV.", "The formation energy is relative to ω-Zr (lower in r²SCAN than its usual form), fcc Rh and α-rhombohedral B.", "Our list of phases has no other structure of this formula, so none was compared."], "values": {"formation_energy_eV_per_atom": -0.882, "energy_above_hull_meV_per_atom": 0, "cohesive_energy_eV_per_atom": 6.46, "band_gap_eV": 0.0, "states_at_fermi_level_per_eV_per_atom": 0.66, "unenhanced_sommerfeld_coefficient_mJ_per_K2_per_mol_of_atoms": 1.56, "density_g_per_cm3": 10.46, "volume_Å3_per_atom": 14.3, "magnetic_order": "none", "dimensions_of_bonding": 3, "is_polar": false, "nearest_neighbours_Å": {"Rh–B": 2.06, "Zr–Rh": 2.83}, "neighbours": {"Zr": "12 Rh at 2.83 Å [cuboctahedron]", "Rh": "1 B at 2.06 Å, 8 Rh (4 at 2.75 and 4 at 2.91 Å) and 4 Zr at 2.83 Å", "B": "6 Rh at 2.06 Å [BRh₆ octahedron]"}, "lowest_mixture_of_other_formulas": [{"formula": "ZrRh3B", "space_group": "Pm-3m", "share_of_atoms": 0.556, "formation_energy_eV_per_atom": -0.799, "structure_is_from": "the Materials Project"}, {"formula": "ZrRh3", "space_group": "Pm-3m", "share_of_atoms": 0.444, "formation_energy_eV_per_atom": -0.74, "structure_is_from": "the Materials Project"}], "energy_above_that_mixture_meV_per_atom": -110}, "structure": {"cell": {"a": 8.015}, "sites": [["Zr", "8c", 0.25, 0.25, 0.25], ["Rh", "24e", 0.2571, 0, 0], ["B", "4a", 0, 0, 0]], "relaxed_in": "r²SCAN", "before_relaxation": {"source": "a calculated one, made by putting other elements into a structure from the Materials Project or the Crystallography Open Database and relaxing it with the learned potential PET-OMat", "space_group": "Fm-3m", "cell": {"a": 8.059}, "sites": [["Zr", "8c", 0.25, 0.25, 0.25], ["Rh", "24e", 0.2573, 0, 0], ["B", "4a", 0, 0, 0]]}}, "notes_on_the_results": {"notes": ["The relaxed crystal is itself among the listed phases, one built by analogy with a form of Zr₂Ir₆B.", "No lower state came from starting with parallel or opposed spins."]}, "run_times": {"relaxation_and_ground_state": ["The learned potential PET-MAD, first guess at the structure, which DFT may not use (9 atoms): 15 s on 4 vCPUs (AMD EPYC).", "r²SCAN single point, 11 runs: from 6 s (9 atoms, 6×6×6 k-mesh, light settings) to 22 s (18 atoms, 108 k-points, spin-polarised, light settings) on 4 vCPUs (AMD EPYC), summing to 2.2 min.", "r²SCAN relaxation (9 atoms, 7×7×7 k-mesh, 5 steps): 12 s on 4 vCPUs (AMD EPYC).", "r²SCAN single point with band energies (9 atoms, 7×7×7 k-mesh, bands at 72 k-points): 11 s on 4 vCPUs (AMD EPYC).", "Together these used 12 vCPU-minutes."]}}